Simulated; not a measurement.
{"formula": "Ni2ScAsO6", "space_group": "R3", "property": "band gap and magnetic moments under pressure", "method": {"name": "r²SCAN+U (U = 2.4 eV on Ni), from cells of slightly less and more volume with the shape and atoms relaxed, at 0 K", "program": "dft", "known_error": "In our tests of r²SCAN on nine mostly stiff crystals without moments, the gap's dE/d ln V was on average 1.0 eV from the measured one and its dE/dP 7 meV per GPa, though a soft crystal's error per GPa can be many times that, and those tests say nothing of a magnet's slopes."}, "notes": ["The remaining notes are on the crystal's structure and ground state.", "In our tests on oxides of divalent Mn or Ni, the gap in r²SCAN with a U was mostly too narrow, by up to 1.8 eV.", "r²SCAN+U can choose the wrong magnetic order, or give one to a crystal that really has none."], "structure": {"cell": {"a": 5.05, "c": 13.698}, "sites": [["Ni", "3a", 0, 0, 0], ["Ni", "3a", 0, 0, 0.4927], ["Sc", "3a", 0, 0, 0.2032], ["As", "3a", 0, 0, 0.6944], ["O", "9b", 0.0091, 0.3726, 0.4281], ["O", "9b", 0.0506, 0.6727, 0.2722]], "relaxed_in": "r²SCAN+U (U = 2.4 eV on Ni)", "starting_structure": "a calculated one from the Alexandria database"}, "values": {"gap_slope_with_pressure_meV_per_GPa": 12.1, "gap_slope_with_log_volume_eV": -2.45, "least_direct_gap_slope_with_log_volume_eV": -2.62, "log_moment_slope_with_log_volume": 0.07, "hydrostatic_bulk_modulus_GPa": 204}, "ground_state": {"method": "r²SCAN+U", "program": "dft", "energy_above_hull_meV_per_atom": 44, "band_gap_eV": 3.44, "magnetic_order": "ferrimagnetic"}, "notes_on_the_results": {"notes": ["With 2% less and more volume (steps of 0.02 in ln V), and the shape and atoms relaxed, in the same magnetic order, the pressure changes by +4.26 and −3.88 GPa, which is a bulk modulus of 204 GPa. Each 1% of volume changes a by 0.31% and c by 0.37%.", "The r²SCAN+U gap changes by +48 meV when squeezed and by −50 meV when stretched, so dE/d ln V is −2.45 eV and dE/dP is 12.1 meV per GPa.", "The least direct gap changes by +51 meV when squeezed and by −54 meV when stretched, so its dE/d ln V is −2.62 eV and its dE/dP is 12.9 meV per GPa.", "The integral of the spin density's size, which is 0.39 μB per atom, changes by −0.15% when squeezed and by +0.14% when stretched, so d ln m/d ln V is 0.07.", "The remaining notes are on the crystal's structure and ground state.", "Its opposed Ni moments are equal, as in an antiferromagnet, and it counts as ferrimagnetic only because no symmetry relates their sites."]}, "run_times": {"this_property": ["r²SCAN+U relaxation in a fixed cell, 5 runs (10 atoms, 432 k-points, spin-polarised): from 15 s (2 steps) to 31 s (5 steps) on 16 vCPUs (AMD EPYC), summing to 1.8 min.", "r²SCAN+U single point with band energies, 3 runs (10 atoms, 432 k-points, bands at 43 k-points, spin-polarised): 11 to 13 s each on 16 vCPUs (AMD EPYC), summing to 36 s.", "Together these used 38 vCPU-minutes."]}}